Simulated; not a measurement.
{"formula": "MgGaAl", "space_group": "Pnma", "property": "orbital make-up of the electronic states", "method": {"name": "r²SCAN, with Löwdin's projections of the states", "program": "our DFT code", "known_error": "In our tests on 61 crystals, our DFT code and VASP agreed within 0.05 eV on a centre and 1 point on a share nine times in ten, but another choice of orbitals often changes a share by 10 to 60% of itself, and typically moves a centre by 0.1 eV, or by 0.3 for an early metal's d and 0.7 for a metal's p."}, "notes": ["Our DFT code projects the states on free atoms' orbitals, made orthogonal by Löwdin's method, and our own script averages over energy, so counts and shares are approximate.", "A shell's centre is the mean energy of the middle 80% of its filled states, over all its element's atoms, and its marks are the means around their 10% and 90% points. Its count includes its share of the bonds, so a formally empty shell has one too.", "Energies are from the Fermi level, and states are counted down to −17 eV. A shell may have gaps between its marks, so its centre is a mean and needn't be a level. Weight in a distant band can pull a mark far out, and the centre too.", "Densities of states are of both spins, and are converged to about 5%, except beside narrow peaks and in dips. Those at the Fermi level are averaged over about 0.1 eV, so beside a steep edge they take in its tail.", "The rest of the states lies in shells that aren't named, such as most elements' outer s, or in no orbital, as between the atoms. Most metals' empty p shells aren't projected on, so their neighbours' counts and shares take in part of that weight."], "structure": {"cell": {"a": 6.94, "b": 4.051, "c": 7.8}, "sites": [["Mg", "4c", 0.0338, 0.25, 0.1659], ["Ga", "4c", 0.2599, 0.25, 0.8704], ["Al", "4c", 0.1361, 0.25, 0.5578]], "relaxed_in": "r²SCAN", "starting_structure": "a calculated one from the Alexandria database"}, "values": {"filled_shells": {"Ga 4s": {"electrons_per_atom": 1.2, "centre_eV": -6.74, "lower_mark_eV": -9.8, "upper_mark_eV": -1.9}, "Ga 4p": {"electrons_per_atom": 3.0, "centre_eV": -3.19, "lower_mark_eV": -6.9, "upper_mark_eV": -0.7}, "Al 3p": {"electrons_per_atom": 2.3, "centre_eV": -4.3, "lower_mark_eV": -8.6, "upper_mark_eV": -1.1}}, "states_at_the_fermi_level_per_eV_per_atom": 0.28, "mean_states_per_eV_per_atom_in_ranges_from_the_fermi_level": {"−1.5 to 0 eV": 0.3, "−0.3 to 0 eV": 0.29, "0 to 0.3 eV": 0.28, "0 to 1.5 eV": 0.33}, "shares_at_the_fermi_level_percent": {"Ga 4p": 43, "Al 3p": 23, "Ga 4s": 7, "the rest": 27}, "states_at_the_fermi_level_per_eV_per_atom_of_its_element": {"Ga 4s": 0.062, "Ga 4p": 0.36, "Al 3p": 0.2}}, "ground_state": {"method": "r²SCAN", "program": "our DFT code", "energy_above_hull_meV_per_atom": 0, "magnetic_order": "none"}, "notes_on_the_results": {"notes": ["Within 1.5 eV of the Fermi level the density of states, per eV and atom and averaged over about 0.1 eV, is highest (0.38) at +1.30 eV. Within 1.5 eV of the Fermi level it is lowest (0.27) at +0.05 eV."]}, "run_times": {"this_property": ["Our DFT code, r²SCAN single point with density of states (12 atoms, 225 k-points, 1,440-point k-mesh for the density of states): 24 s on 16 vCPUs (AMD EPYC)."]}}